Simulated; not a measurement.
{"formula": "SrLaSbTe", "space_group": "R3m", "property": "point defect", "of": {"defect": "Tb on La's site"}, "method": {"name": "r²SCAN+rVV10 supercell at one k-point, searched from several starting structures in PBEsol, corrected for its size, and set against HSE06's band edges, with the 4f electrons of Tb held in the core, as many as Tb³⁺ has", "program": "VASP 6.6.1, with our DFT code for the band edges and the permittivity, and pydefect 0.10.1 for the correction", "known_error": "This sort of defect wasn't checked systematically, but donors' levels deeper than 0.1 eV were 0.4 eV from measured ones on average, and anion vacancies' 0.6 eV; any level at which the 4f shell of Tb gains or loses an electron is missing, and so is any charge that needs one; formation energies were 0.5 eV off for Schottky and Frenkel pairs, nearly all in halides, and a like calculation of neutral oxygen vacancies was 0.8 eV off."}, "notes": ["Charges from +2 to −2 were calculated, in a supercell of 48 atoms whose images lie 12.4 Å apart. There, at one mean-value k-point, away from Γ, VASP relaxed 15 defect structures with PBEsol, and then, with r²SCAN+rVV10, the best at each charge that the defect held. A relaxation stops, often at its first step in the second functional, once it is predicted to gain under 4 meV more in the first or 8 meV in the second, and that gain is counted. One that runs out of steps may have up to 50 meV left. The size correction (after Kumagai and Oba) uses a static permittivity of 14.7 to 19.0 by axis.", "An electron that might trap itself beside it wasn't sought. Only the nearest neighbours are listed, so longer bonds may be left out.", "The remaining notes are on the crystal's structure and ground state.", "Without spin–orbit coupling, a narrow gap in r²SCAN+rVV10 of a compound of Sb, Te, Hg or Tl can be too wide as well as too narrow.", "With spin–orbit coupling a gap in r²SCAN+rVV10 is usually too narrow, so it needn't be nearer the real one than the gap without."], "caution": "Some of these results are doubtful; see the notes after them.", "values": {"host_band_gap_eV": 0.91, "stable_charges": [0], "transition_levels": [], "formation_energy_with_fermi_level_at_valence_band_top_eV": {"0": 0.2}, "formation_energy_with_fermi_level_in_mid_gap_eV": 0.2, "growth_for_these_energies": {"favours_the_defect": "most", "chemical_potentials_from_elements_at_0_K_eV": {"Tb": -0.3, "La": -0.51}, "in_equilibrium_with": ["the phases into which the crystal would decompose, in its place", "solid LaSb from the Materials Project", "solid TbSb from the Materials Project"]}}, "structure": {"cell": {"a": 4.674, "c": 22.954}, "sites": [["Sr", "3a", 0, 0, 0], ["La", "3a", 0, 0, 0.4928], ["Sb", "3a", 0, 0, 0.7514], ["Te", "3a", 0, 0, 0.2448]], "relaxed_in": "r²SCAN+rVV10", "starting_structure": "a calculated one from the Alexandria database"}, "ground_state": {"method": "r²SCAN+rVV10", "program": "our DFT code", "energy_above_hull_meV_per_atom": 66, "magnetic_order": "none"}, "notes_on_the_results": {"notes": ["Aligned by the mean electrostatic potential, HSE06's valence-band top lies 0.13 eV below r²SCAN+rVV10's, and its conduction-band bottom 0.06 eV above r²SCAN+rVV10's, whose gap is 0.73 eV with the supercell's settings. These values leave out spin–orbit coupling, which narrows the ground state's gap by 0.20 eV. Unless it is said below, a deep level stays put while those edges move, so its depth changes by that edge's shift.", "The defect is neutral at every Fermi level, with no level in the gap.", "At a charge of 0, it has 3 Sb at 3.11 Å and 3 Te at 3.26 Å, where La had 3 Sb at 3.20 Å and 3 Te at 3.34 Å.", "These energies put the crystal 66 meV per atom above its competing phases of other formulas, so it is taken as level with them, which narrows the chemical potentials' range or fixes them.", "The 4f electrons of Tb are held in the core, so any band edge, level or trapping that they would bring is left out. Much of the conduction-band bottom lies on La, whose 4f levels r²SCAN+rVV10 misplaces, so the defect's levels are less sure than usual.", "No growth is in equilibrium with so unstable a crystal. Its own atoms' chemical potentials are on average 0.07 eV higher than those that are used, and one element's may be many times that, which would shift the formation energies, but not the levels."]}, "run_times": {"this_property": ["Our DFT code, r²SCAN single point, 2 runs (4 atoms): 5 s (64 k-points) and 9 s (256 k-points) on 4 vCPUs (AMD EPYC).", "Our DFT code, r²SCAN single point with band energies, 3 runs (4 atoms): from 6 s (108 k-points, bands at 4 k-points) to 13 s (196 k-points, bands at 98 k-points) on 4 vCPUs (AMD EPYC), summing to 27 s.", "Our DFT code, HSE06 single point (4 atoms, 108 k-points): 15 s on 16 vCPUs (AMD EPYC).", "Our DFT code, r²SCAN DFPT Γ-point phonons, permittivity and Born charges with their ground state (4 atoms, 196 k-points, further k-points of its own for the field's response): 38 s on 16 vCPUs (AMD EPYC).", "pydefect, finite-size charge corrections, 12 runs: 2 s each on 4 vCPUs, summing to 24 s.", "Its runs, timed or not, include those on the perfect crystal, and any on an element, but not those behind its hull of competing phases."]}}